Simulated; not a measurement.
{"property": "core-level binding energies and their shifts (XPS)", "surface": "bare Al(111)", "species": "CF2 (difluorocarbene), after a reaction on the surface. It is split into CF (bonded to the surface's Al) and F (bonded to the surface's Al). Within the adsorbate 1 C–F bond opened.", "structure_from": "r²SCAN+rVV10 in our DFT code relaxed it, after a search with a learned potential. That search was for the whole adsorbate and met this product on the way, so other products may lie lower, and the barrier to it wasn't calculated. In that functional it lies at -3.63 eV from the clean slab and the free adsorbate.", "series": ["Core levels of the products of the adsorption of CF2 on the close-packed faces of bare metals, changing the metal"], "slab": "The slab was cut from the bulk crystal, with 4 atomic layers. The lowest 2 are held at the bulk's places. Here its cell has 64 Al, C and 2 F in all, on 1.10 nm², which makes 0.91 of the added species per nm².", "definition": "A binding energy is the energy that takes one electron out of that atom's core shell, with the other electrons relaxed and the nuclei held, as in the main line of an X-ray photoelectron spectrum (XPS). It counts from the Fermi level. For a shift from a gas, the clean face's work function is added. A shift is this line less the other, so that a positive one is a higher binding energy. Its initial-state part is the change in the depth of the shell's Kohn–Sham level without a hole, and its final-state part is the rest, which is negative where the hole is better screened. Satellites, multiplets and vibrations are left out.", "method": "Plane-wave PAW DFT in VASP 6.6.1, in r²SCAN, RPBE and PBEsol, all on that one structure, with a cutoff of 450 eV, real-space projectors, Gaussian smearing of 0.15 eV, a Γ-centred 3×3 mesh, and the Coulomb kernel cut off across the vacuum. The PAW files are Al_GW, C and F. Each energy is the difference of two self-consistent total energies, with and without the hole (ΔSCF). The hole is spherical and has no spin, and the rest of the core is frozen. The runs have no spin. The electron goes to the Fermi level. Our own classical correction, for a charge and its mirror image with the calculated dipole, takes out the repulsion of the hole's periodic images. Charges are Bader's, from critic2, and count the hole's own. They're only a rough guide to a shift, since a hole makes its atom's basin swell, and the border between two atoms of one element moves easily. So a species' gain of Bader electrons overstates what the hole draws from the slab, most of all where its atom is bonded to the surface. A bond here is a distance within about 0.4 Å of the sum of two covalent radii.", "scale": "The calculation gives only differences, so each functional is made to match one measured line of each element, which no shift depends on: F 1s at 694.31 eV in HF gas (as given by Beach, 1985); C 1s at 290.84 eV in CH4 gas (as given by Wang and Chong, 2025); Al 2p3/2 at 72.7 eV from the Fermi level in aluminium (as given by Preobrajenski et al., 2021).", "known_errors": "Our lab check was on faces of metals, clean and with atoms or small molecules. r²SCAN missed 19 measured shifts of the substrate's own top atoms by 0.07 eV on average, or 20% of their mean size (RPBE by 0.06 eV and PBEsol by 0.06 eV), and by 0.1 at most, and had the right sign in 15 of the 15 of 0.2 eV or more. It missed 34 binding energies by 0.20 eV on average, or 0.05% (RPBE by 0.26 eV and PBEsol by 0.27 eV), and by 0.7 at most. In a change of those from one species or surface to another it missed by 0.29 eV, or 23% of the changes' mean size. That met our own marks. It had no case like this one, with such a species on this sort of substrate, so these values' errors may be larger. On the molecules by which we chose the PAW files, r²SCAN's shifts differed on average from those of all-electron PySCF, whose whole core relaxes, by 0.03 eV for F (3%; 8 molecules; 0.01 eV in the final-state part alone), 0.05 eV for C (1%; 10 molecules; 0.03 eV in the final-state part alone) and 0.15 eV for Al (6%; 6 molecules; 0.09 eV in the final-state part alone). In tests on Al, Cu or Ru, a line moved by 0.02 eV on average and 0.07 at most with the holes twice as far apart, at the same coverage (6 holes, in PBEsol); by 0.01 eV on average and 0.02 at most with a finer k-mesh (6 holes, in PBEsol); by 0.04 eV on average and 0.14 at most with a cutoff of 600 eV and exact projectors (6 holes, in r²SCAN). At the top of a tall species the holes' distance moved one by 0.11 eV. No thicker slab of a metal was tested. No shift of a surface species from a free molecule was checked against measurements, and such a one also has the error of the face's vacuum level. The lines are for this coverage, and include the field of the species in the other cells. In three PBEsol tests outside metals, a quarter of the coverage moved a line by 0.14 to 0.37 eV, or 14 to 27% of the species' change to the vacuum level. A line also depends on its structure: bonds 0.02 Å shorter moved one molecule's Hf 4f by 0.22 eV.", "substrate": {"about": "Its own lines are of a hole in a supercell of 64 atoms of the bulk crystal, at the slab's calculated lattice. The scales' crystals have lattices of their own, so even a pure metal's line can differ a little from the one that sets its scale.", "binding_energy_eV": {"Al 2p3/2": {"r²SCAN": 72.65, "RPBE": 72.64, "PBEsol": 72.64}}, "clean_face's_work_function_eV": {"r²SCAN": 4.07, "RPBE": 3.97, "PBEsol": 4.1}, "work_function_with_the_species_in_r²SCAN_eV": 4.79}, "lines": [{"line": "F 1s", "atom": "F1", "which_is": "F, bonded to Al of the surface", "atoms_like_it_with_itself": 1, "bond_lengths_ang": {"surface Al": [1.68]}, "height_over_the_clean_face's_outermost_heavy_atom_ang": 2.1, "binding_energy_eV": {"r²SCAN": 683.79, "RPBE": 683.78, "PBEsol": 683.89}, "shifts": [{"from": "free CF2's F bonded to C", "eV": {"r²SCAN": -7.63, "RPBE": -7.61, "PBEsol": -7.54}, "initial-state_part_in_r²SCAN_eV": -4.32, "final-state_part_in_r²SCAN_eV": -3.31}], "in_r²SCAN": {"bader_charge_without_and_with_the_hole_e": [-0.89, -0.08], "species'_gain_of_bader_electrons_with_the_hole": 0.23, "correction_for_the_hole's_images_already_included_eV": -0.03}}, {"line": "C 1s", "atom": "C2", "which_is": "C in CF, bonded to F, and to 3 Al of the surface", "atoms_like_it_with_itself": 1, "bond_lengths_ang": {"F": [1.38], "surface Al": [2.01, 2.01, 2.02]}, "height_over_the_clean_face's_outermost_heavy_atom_ang": 1.2, "binding_energy_eV": {"r²SCAN": 283.58, "RPBE": 283.67, "PBEsol": 283.92}, "shifts": [{"from": "free CF2's C bonded to 2 F", "eV": {"r²SCAN": -10.55, "RPBE": -10.24, "PBEsol": -10.09}, "initial-state_part_in_r²SCAN_eV": -4.22, "final-state_part_in_r²SCAN_eV": -6.33}], "in_r²SCAN": {"bader_charge_without_and_with_the_hole_e": [-1.28, -1.31], "species'_gain_of_bader_electrons_with_the_hole": 0.77, "correction_for_the_hole's_images_already_included_eV": 0.0}}, {"line": "F 1s", "atom": "F3", "which_is": "F in CF, bonded to C", "atoms_like_it_with_itself": 1, "bond_lengths_ang": {"C": [1.38]}, "height_over_the_clean_face's_outermost_heavy_atom_ang": 2.6, "binding_energy_eV": {"r²SCAN": 685.08, "RPBE": 685.12, "PBEsol": 685.22}, "shifts": [{"from": "free CF2's F bonded to C", "eV": {"r²SCAN": -6.34, "RPBE": -6.26, "PBEsol": -6.21}, "initial-state_part_in_r²SCAN_eV": -2.54, "final-state_part_in_r²SCAN_eV": -3.8}], "in_r²SCAN": {"bader_charge_without_and_with_the_hole_e": [-0.65, 0.01], "species'_gain_of_bader_electrons_with_the_hole": 0.74, "correction_for_the_hole's_images_already_included_eV": -0.03}}, {"line": "Al 2p3/2", "atom": "Al4", "which_is": "surface Al bonded to 6 Al, and to F of the species", "atoms_like_it_with_itself": 1, "bond_lengths_ang": {"Al": [2.81, 2.84, 2.86, 2.86, 2.87, 2.88], "species F": [1.68]}, "height_over_the_clean_face's_outermost_heavy_atom_ang": 0.4, "binding_energy_eV": {"r²SCAN": 72.93, "RPBE": 72.96, "PBEsol": 72.94}, "shifts": [{"from": "the substrate's own line", "eV": {"r²SCAN": 0.28, "RPBE": 0.31, "PBEsol": 0.29}, "initial-state_part_in_r²SCAN_eV": 0.0, "final-state_part_in_r²SCAN_eV": 0.28}], "in_r²SCAN": {"bader_charge_without_and_with_the_hole_e": [1.03, -0.2], "correction_for_the_hole's_images_already_included_eV": 0.0}}, {"line": "Al 2p3/2", "atom": "Al5", "which_is": "surface Al bonded to 9 Al, and to C of the species", "atoms_like_it_with_itself": 3, "bond_lengths_ang": {"Al": "2.73 to 2.97", "species C": [2.01]}, "height_over_the_clean_face's_outermost_heavy_atom_ang": 0.1, "binding_energy_eV": {"r²SCAN": 72.53, "RPBE": 72.55, "PBEsol": 72.57}, "shifts": [{"from": "the substrate's own line", "eV": {"r²SCAN": -0.12, "RPBE": -0.09, "PBEsol": -0.08}, "initial-state_part_in_r²SCAN_eV": -0.19, "final-state_part_in_r²SCAN_eV": 0.07}], "in_r²SCAN": {"bader_charge_without_and_with_the_hole_e": [0.79, -0.55], "correction_for_the_hole's_images_already_included_eV": 0.0}}], "agreement_of_the_functionals": {"shifts_whose_sign_they_agree_on": 4, "shifts_whose_sign_they_disagree_on": 0, "other_shifts_within_0.1_eV_of_zero_in_one_or_more": 1, "their_mean_span": "0.15 eV, or 3% of the shifts' mean size"}, "clean_face's_top_atoms'_binding_energies_in_r²SCAN_eV": ["Al bonded to 9 Al, 0.0 Å deep: 72.58", "Al bonded to 12 Al, 2.3 Å deep: 72.63"], "structure": {"about": "In Å, with z along the outward normal. The atoms with lines are numbered, and the rest of the species and the slab's nearest atoms follow.", "cell_ang": [[11.281, 0.0, 0.0], [-5.641, 9.77, 0.0], [0.0, 0.0, 20.0]], "atoms": ["F1 0.00 0.00 0.00", "C2 1.46 4.12 -0.88", "F3 1.49 4.07 0.50", "Al4 0.04 0.02 -1.68", "Al5 2.95 4.97 -1.94", "Al -0.02 4.97 -1.93", "Al 1.46 2.43 -1.99", "Al 4.26 7.36 -2.08", "Al 5.71 4.91 -2.03", "Al 4.28 5.72 -4.36", "Al 1.47 -2.42 -2.07", "Al -2.79 0.03 -2.12", "Al -1.40 2.47 -2.13", "Al 4.33 2.46 -2.07", "Al 1.45 7.41 -2.11", "Al 2.89 0.04 -2.06", "Al 1.45 5.71 -4.30", "Al 2.87 3.29 -4.31", "Al 0.05 -1.56 -4.32", "Al 1.45 0.85 -4.34", "Al -1.34 0.84 -4.37"]}, "run_times": ["the ground state of a slab in VASP, in PBEsol and then RPBE and then r²SCAN (67 atoms): 414 s on 16 vCPUs (AMD EPYC).", "a core hole of a slab in VASP, in PBEsol and then RPBE and then r²SCAN, 5 runs (67 atoms): 474 to 658 s each on 16 vCPUs (AMD EPYC, Intel Xeon)."]}